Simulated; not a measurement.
{"formula": "Y2Ni4Al3", "space_group": "Cmce", "property": "electric field gradients and quadrupole couplings", "method": {"name": "r²SCAN", "program": "our DFT code", "known_error": "In our tests on 74 crystals, 83 quadrupole couplings of various elements lay typically 10% from the measured ones, and within 25% four times in five, though small ones can be far off."}, "notes": ["The gradients are for atoms at rest. Vzz is the tensor's principal value of largest size. A coupling is the size of eQVzz/h, for the isotope's tabulated quadrupole moment Q (Stone, IAEA, INDC(NDS)-0833, 2021). A site's number counts its element's sites in the structure's order."], "caution": "Some of these results are doubtful; see the notes after them.", "structure": {"cell": {"a": 5.408, "b": 15.11, "c": 6.906}, "sites": [["Y", "8f", 0, 0.1048, 0.4151], ["Ni", "8e", 0.25, 0.4285, 0.25], ["Ni", "8f", 0, 0.1717, 0.0103], ["Al", "4a", 0, 0, 0], ["Al", "8e", 0.25, 0.2663, 0.25]], "relaxed_in": "r²SCAN", "starting_structure": "a calculated one from the Alexandria database"}, "values": {"sites": {"Y": {"Vzz_1e21_V_per_m2": 3.69, "asymmetry": 0.64}, "Ni1": {"Vzz_1e21_V_per_m2": 5.42, "asymmetry": 0.23, "isotope": "61Ni", "quadrupole_coupling_size_MHz": 21.2, "highest_NQR_line_MHz": 10.7}, "Ni2": {"Vzz_1e21_V_per_m2": 1.01, "asymmetry": 0.7, "isotope": "61Ni", "quadrupole_coupling_size_MHz": 3.97, "highest_NQR_line_MHz": 2.14}, "Al1": {"Vzz_1e21_V_per_m2": 1.59, "asymmetry": 0.49, "Vzz_axis": "at 82° to its shortest bond (to Ni)", "isotope": "27Al", "quadrupole_coupling_size_MHz": 5.63, "highest_NQR_line_MHz": 1.62}, "Al2": {"Vzz_1e21_V_per_m2": 1.33, "asymmetry": 0.41, "Vzz_axis": "at 87° to its shortest bond (to Ni)", "isotope": "27Al", "quadrupole_coupling_size_MHz": 4.7, "highest_NQR_line_MHz": 1.37}}}, "ground_state": {"method": "r²SCAN", "program": "our DFT code", "energy_above_hull_meV_per_atom": 51, "magnetic_order": "none"}, "notes_on_the_results": {"notes": ["By Löwdin's projections, Al1's p orbital along the axis of Vzz holds 0.86 electrons, and the two across it 0.91 each on average; Al2's p orbital along the axis of Vzz holds 0.77 electrons, and the two across it 0.85 each on average. These counts move charge from anions to cations, so they compare only between sites with like neighbours, and to about 0.03 electron. In our tests an imbalance of under 0.2 electron followed the gradient poorly.", "The gradient at Ni1 and Ni2 is less sure than the known error says. In our repeats of gradients over 0.3 × 10²¹ V/m² that passed our other checks, our DFT code's and VASP's sizes differed by over a quarter at 17 of 48 sites of Ni and 12 of 44 of Ir, against 4% of all others.", "At Y, Ni1 and Ni2, a coarser mesh of k-points may change the gradient by up to a quarter, or by 0.04 × 10²¹ V/m² where it is small."]}, "run_times": {"this_property": ["Our DFT code, r²SCAN single point with electric field gradients, 2 runs (18 atoms): 18 s (320 k-points) and 30 s (756 k-points) on 16 vCPUs (AMD EPYC).", "Our DFT code, r²SCAN single point (18 atoms, 320 k-points): 28 s on 16 vCPUs (AMD EPYC).", "Together these used 20 vCPU-minutes."]}}